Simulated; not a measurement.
{"material": "amorphous Ba₀.₇Nb₀.₃O₁.₄₅ on 4H-SiC", "family": "amorphous insulators on GaN and silicon carbide", "design": {"channel": "4H-SiC", "host": "Ba", "guest": "Nb", "share": 0.3, "nitrogen": 0}, "what": "one periodic stack of amorphous Ba₀.₇Nb₀.₃O₁.₄₅ and 4H-SiC(0001), with two interfaces", "formula": "Ba24Nb10C120H24O61Si120", "method": "Quenched from the melt with the learned potential PET-MAD, and partly relaxed in r²SCAN with the channel's inner planes held. The barriers use this stack's line-up, HSE06 edges for the channel, and dielectric-dependent PBE0 edges for the vibrating glass. The channel is two mirrored halves, whose backs are capped with hydrogen and face each other across a gap.", "check_against_measurements": {"summary": "Barriers for holes were compared with 18 photoemission values from three groups, mostly of simple oxides on GaN. A change of insulator within one group's values was 0.63 eV off, against 1.03 eV for predicting no change, but among the metal oxides alone it was hardly better than predicting no change. Barriers for electrons failed the same check (1.6 eV off, no better than no change), and oxynitrides, the interface's own dipole and the other properties are unchecked.", "properties": {"barrier for holes": {"bar": "missed, with an error in a change of 0.63 eV, where 0.5 was allowed and predicting no change gives 1.03", "least_change_taken_as_resolved": "0.65 eV"}}, "failed": {"barrier for electrons": "an error in a change of 1.63 eV, against a bar of 0.50 and 1.60 for predicting no change"}}, "known_limit": "Against 12 measured cases on GaN and SiC, ten of this method's conduction edges were within about 0.8 eV, as often high as low. MgO's was about 3 eV too low, and that of an oxide of Al and Ti 1.5 eV too high. So a change in the barrier for electrons between insulators was no better than predicting none.", "caveats": ["By our own rule, a cell is partly crystallised if its cations' strongest Bragg peak is over half a perfect crystal's. Glassy ones have 0.15 to 0.4 of it, and some lie between.", "The hybrid's gaps of these glasses can miss those of real films by about 2 eV either way. Silica's is 9.9 eV against a measured 8.9 (Afanas'ev and Stesmans, 2000), and MgO's barriers on GaN are 2.3 eV for holes and 0.1 for electrons, against a measured 1.2 and 2.8 (Supardan and colleagues, 2019)."], "quench_ps": 13.8, "partly_crystallised": false, "strongest_bragg_peak_of_the_cations": 0.238, "barriers_ev": {"electrons": 0.544, "holes": 1.395}, "r2scan_gap_at_one_k_point_ev": 1.926, "largest_force_left_ev_angstrom": 0.205, "structure_from_learned_potential": {"lattice_angstrom": [[9.228, 5.328, 0.0], [-9.228, 5.328, 0.0], [0.0, 0.0, 49.418]], "sites_fractional": [["Si", 0.9973, 0.5001, 0.5541], ["Si", 0.1682, 0.8359, 0.5469], ["Si", 0.0047, 0.0055, 0.5543], ["Si", 0.1664, 0.3405, 0.5552], ["Si", 0.3342, 0.6671, 0.556], ["Si", 0.3398, 0.1748, 0.5544], ["Si", 0.5001, 0.5019, 0.5566], ["Si", 0.6686, 0.8327, 0.5544], ["Si", 0.5044, 0.006, 0.5561], ["Si", 0.6675, 0.3356, 0.5546], ["Si", 0.8326, 0.6735, 0.5554], ["Si", 0.8335, 0.1645, 0.5579], ["C", 0.168, 0.6678, 0.5418], ["C", 0.3358, 0.0037, 0.5419], ["C", 0.1703, 0.1728, 0.5427], ["C", 0.334, 0.5035, 0.5421], ["C", 0.5004, 0.8357, 0.5435], ["C", 0.5028, 0.3373, 0.5413], ["C", 0.6663, 0.6672, 0.5416], ["C", 0.8357, 0.0013, 0.5422], ["C", 0.6699, 0.1685, 0.5425], ["C", 0.8337, 0.5055, 0.5424], ["C", 0.0017, 0.8371, 0.5413], ["C", 0.997, 0.333, 0.5423], ["Si", 0.167, 0.6659, 0.5029], ["Si", 0.3348, 0.0015, 0.503], ["Si", 0.1674, 0.1687, 0.504], ["Si", 0.3339, 0.5008, 0.5041], ["Si", 0.5004, 0.8335, 0.5044], ["Si", 0.5006, 0.3347, 0.5037], ["Si", 0.666, 0.666, 0.5039], ["Si", 0.8336, 0.0008, 0.5041], ["Si", 0.668, 0.1668, 0.5043], ["Si", 0.8324, 0.5004, 0.504], ["Si", 0.9992, 0.8337, 0.5028], ["Si", 0.9985, 0.3322, 0.5041], ["C", 0.1667, 0.5, 0.491], ["C", 0.3333, 0.8333, 0.491], ["C", 0.1667, 1.0, 0.491], ["C", 0.3333, 0.3333, 0.491], ["C", 0.5, 0.6667, 0.491], ["C", 0.5, 0.1667, 0.491], ["C", 0.6667, 0.5, 0.491], ["C", 0.8333, 0.8333, 0.491], ["C", 0.6667, 1.0, 0.491], ["C", 0.8333, 0.3333, 0.491], ["C", 0.0, 0.6667, 0.491], ["C", 0.0, 0.1667, 0.491], ["Si", 0.1667, 0.5, 0.4526], ["Si", 0.3333, 0.8333, 0.4526], ["Si", 0.1667, 1.0, 0.4526], ["Si", 0.3333, 0.3333, 0.4526], ["Si", 0.5, 0.6667, 0.4526], ["Si", 0.5, 0.1667, 0.4526], ["Si", 0.6667, 0.5, 0.4526], ["Si", 0.8333, 0.8333, 0.4526], ["Si", 0.6667, 1.0, 0.4526], ["Si", 0.8333, 0.3333, 0.4526], ["Si", 0.0, 0.6667, 0.4526], ["Si", 0.0, 0.1667, 0.4526], ["C", 0.1667, 0.6667, 0.4399], ["C", 0.3333, 0.0, 0.4399], ["C", 0.1667, 0.1667, 0.4399], ["C", 0.3333, 0.5, 0.4399], ["C", 0.5, 0.8333, 0.4399], ["C", 0.5, 0.3333, 0.4399], ["C", 0.6667, 0.6667, 0.4399], ["C", 0.8333, 0.0, 0.4399], ["C", 0.6667, 0.1667, 0.4399], ["C", 0.8333, 0.5, 0.4399], ["C", 0.0, 0.8333, 0.4399], ["C", 0.0, 0.3333, 0.4399], ["Si", 0.1667, 0.6667, 0.4017], ["Si", 0.3333, 0.0, 0.4017], ["Si", 0.1667, 0.1667, 0.4017], ["Si", 0.3333, 0.5, 0.4017], ["Si", 0.5, 0.8333, 0.4017], ["Si", 0.5, 0.3333, 0.4017], ["Si", 0.6667, 0.6667, 0.4017], ["Si", 0.8333, 0.0, 0.4017], ["Si", 0.6667, 0.1667, 0.4017], ["Si", 0.8333, 0.5, 0.4017], ["Si", 0.0, 0.8333, 0.4017], ["Si", 0.0, 0.3333, 0.4017], ["C", 1.0, 0.5, 0.3891], ["C", 0.1667, 0.8333, 0.3891], ["C", 0.0, 0.0, 0.3891], ["C", 0.1667, 0.3333, 0.3891], ["C", 0.3333, 0.6667, 0.3891], ["C", 0.3333, 0.1667, 0.3891], ["C", 0.5, 0.5, 0.3891], ["C", 0.6667, 0.8333, 0.3891], ["C", 0.5, 1.0, 0.3891], ["C", 0.6667, 0.3333, 0.3891], ["C", 0.8333, 0.6667, 0.3891], ["C", 0.8333, 0.1667, 0.3891], ["Si", 1.0, 0.5, 0.3507], ["Si", 0.1667, 0.8333, 0.3507], ["Si", 0.0, 0.0, 0.3507], ["Si", 0.1667, 0.3333, 0.3507], ["Si", 0.3333, 0.6667, 0.3507], ["Si", 0.3333, 0.1667, 0.3507], ["Si", 0.5, 0.5, 0.3507], ["Si", 0.6667, 0.8333, 0.3507], ["Si", 0.5, 1.0, 0.3507], ["Si", 0.6667, 0.3333, 0.3507], ["Si", 0.8333, 0.6667, 0.3507], ["Si", 0.8333, 0.1667, 0.3507], ["C", 0.1667, 0.6667, 0.338], ["C", 0.3333, 0.0, 0.338], ["C", 0.1667, 0.1667, 0.338], ["C", 0.3333, 0.5, 0.338], ["C", 0.5, 0.8333, 0.338], ["C", 0.5, 0.3333, 0.338], ["C", 0.6667, 0.6667, 0.338], ["C", 0.8333, 0.0, 0.338], ["C", 0.6667, 0.1667, 0.338], ["C", 0.8333, 0.5, 0.338], ["C", 0.0, 0.8333, 0.338], ["C", 0.0, 0.3333, 0.338], ["H", 0.1667, 0.6667, 0.3163], ["H", 0.3333, 0.0, 0.3163], ["H", 0.1667, 0.1667, 0.3163], ["H", 0.3333, 0.5, 0.3163], ["H", 0.5, 0.8333, 0.3163], ["H", 0.5, 0.3333, 0.3163], ["H", 0.6667, 0.6667, 0.3163], ["H", 0.8333, 0.0, 0.3163], ["H", 0.6667, 0.1667, 0.3163], ["H", 0.8333, 0.5, 0.3163], ["H", 0.0, 0.8333, 0.3163], ["H", 0.0, 0.3333, 0.3163], ["Si", 0.0009, 0.5005, 0.0107], ["Si", 0.1678, 0.8304, 0.9972], ["Si", 0.9979, 0.9991, 0.0085], ["Si", 0.1687, 0.3378, 0.0006], ["Si", 0.3339, 0.6626, 0.9992], ["Si", 0.3221, 0.157, 0.9985], ["Si", 0.4963, 0.496, 0.9975], ["Si", 0.666, 0.8323, 0.9975], ["Si", 0.4999, 0.0036, 0.9973], ["Si", 0.6687, 0.3317, 0.9981], ["Si", 0.8322, 0.6678, 0.9983], ["Si", 0.8361, 0.1678, 0.997], ["C", 0.1694, 0.6676, 0.0133], ["C", 0.3302, 0.9964, 0.012], ["C", 0.1639, 0.1686, 0.0137], ["C", 0.3348, 0.4992, 0.0132], ["C", 0.4993, 0.8336, 0.011], ["C", 0.4967, 0.3283, 0.0106], ["C", 0.6645, 0.664, 0.0114], ["C", 0.8309, 0.9999, 0.0126], ["C", 0.6697, 0.1669, 0.0115], ["C", 0.8331, 0.5017, 0.013], ["C", 0.0012, 0.8325, 0.012], ["C", 0.0, 0.3324, 0.0133], ["Si", 0.1693, 0.6687, 0.0518], ["Si", 0.3335, 0.9996, 0.05], ["Si", 0.1677, 0.168, 0.0519], ["Si", 0.3348, 0.5005, 0.0509], ["Si", 0.5001, 0.8334, 0.0497], ["Si", 0.4993, 0.3319, 0.0496], ["Si", 0.6653, 0.6658, 0.0499], ["Si", 0.8311, 0.9997, 0.0513], ["Si", 0.6665, 0.1662, 0.0498], ["Si", 0.8312, 0.4999, 0.0517], ["Si", 0.0005, 0.8327, 0.0512], ["Si", 0.9996, 0.3319, 0.0519], ["C", 0.1667, 0.5, 0.0636], ["C", 0.3333, 0.8333, 0.0636], ["C", 0.1667, 1.0, 0.0636], ["C", 0.3333, 0.3333, 0.0636], ["C", 0.5, 0.6667, 0.0636], ["C", 0.5, 0.1667, 0.0636], ["C", 0.6667, 0.5, 0.0636], ["C", 0.8333, 0.8333, 0.0636], ["C", 0.6667, 1.0, 0.0636], ["C", 0.8333, 0.3333, 0.0636], ["C", 0.0, 0.6667, 0.0636], ["C", 0.0, 0.1667, 0.0636], ["Si", 0.1667, 0.5, 0.1019], ["Si", 0.3333, 0.8333, 0.1019], ["Si", 0.1667, 1.0, 0.1019], ["Si", 0.3333, 0.3333, 0.1019], ["Si", 0.5, 0.6667, 0.1019], ["Si", 0.5, 0.1667, 0.1019], ["Si", 0.6667, 0.5, 0.1019], ["Si", 0.8333, 0.8333, 0.1019], ["Si", 0.6667, 1.0, 0.1019], ["Si", 0.8333, 0.3333, 0.1019], ["Si", 0.0, 0.6667, 0.1019], ["Si", 0.0, 0.1667, 0.1019], ["C", 0.1667, 0.6667, 0.1147], ["C", 0.3333, 0.0, 0.1147], ["C", 0.1667, 0.1667, 0.1147], ["C", 0.3333, 0.5, 0.1147], ["C", 0.5, 0.8333, 0.1147], ["C", 0.5, 0.3333, 0.1147], ["C", 0.6667, 0.6667, 0.1147], ["C", 0.8333, 0.0, 0.1147], ["C", 0.6667, 0.1667, 0.1147], ["C", 0.8333, 0.5, 0.1147], ["C", 0.0, 0.8333, 0.1147], ["C", 0.0, 0.3333, 0.1147], ["Si", 0.1667, 0.6667, 0.1529], ["Si", 0.3333, 0.0, 0.1529], ["Si", 0.1667, 0.1667, 0.1529], ["Si", 0.3333, 0.5, 0.1529], ["Si", 0.5, 0.8333, 0.1529], ["Si", 0.5, 0.3333, 0.1529], ["Si", 0.6667, 0.6667, 0.1529], ["Si", 0.8333, 0.0, 0.1529], ["Si", 0.6667, 0.1667, 0.1529], ["Si", 0.8333, 0.5, 0.1529], ["Si", 0.0, 0.8333, 0.1529], ["Si", 0.0, 0.3333, 0.1529], ["C", 1.0, 0.5, 0.1655], ["C", 0.1667, 0.8333, 0.1655], ["C", 0.0, 0.0, 0.1655], ["C", 0.1667, 0.3333, 0.1655], ["C", 0.3333, 0.6667, 0.1655], ["C", 0.3333, 0.1667, 0.1655], ["C", 0.5, 0.5, 0.1655], ["C", 0.6667, 0.8333, 0.1655], ["C", 0.5, 1.0, 0.1655], ["C", 0.6667, 0.3333, 0.1655], ["C", 0.8333, 0.6667, 0.1655], ["C", 0.8333, 0.1667, 0.1655], ["Si", 1.0, 0.5, 0.2038], ["Si", 0.1667, 0.8333, 0.2038], ["Si", 0.0, 0.0, 0.2038], ["Si", 0.1667, 0.3333, 0.2038], ["Si", 0.3333, 0.6667, 0.2038], ["Si", 0.3333, 0.1667, 0.2038], ["Si", 0.5, 0.5, 0.2038], ["Si", 0.6667, 0.8333, 0.2038], ["Si", 0.5, 1.0, 0.2038], ["Si", 0.6667, 0.3333, 0.2038], ["Si", 0.8333, 0.6667, 0.2038], ["Si", 0.8333, 0.1667, 0.2038], ["C", 0.1667, 0.6667, 0.2166], ["C", 0.3333, 0.0, 0.2166], ["C", 0.1667, 0.1667, 0.2166], ["C", 0.3333, 0.5, 0.2166], ["C", 0.5, 0.8333, 0.2166], ["C", 0.5, 0.3333, 0.2166], ["C", 0.6667, 0.6667, 0.2166], ["C", 0.8333, 0.0, 0.2166], ["C", 0.6667, 0.1667, 0.2166], ["C", 0.8333, 0.5, 0.2166], ["C", 0.0, 0.8333, 0.2166], ["C", 0.0, 0.3333, 0.2166], ["H", 0.1667, 0.6667, 0.2382], ["H", 0.3333, 0.0, 0.2382], ["H", 0.1667, 0.1667, 0.2382], ["H", 0.3333, 0.5, 0.2382], ["H", 0.5, 0.8333, 0.2382], ["H", 0.5, 0.3333, 0.2382], ["H", 0.6667, 0.6667, 0.2382], ["H", 0.8333, 0.0, 0.2382], ["H", 0.6667, 0.1667, 0.2382], ["H", 0.8333, 0.5, 0.2382], ["H", 0.0, 0.8333, 0.2382], ["H", 0.0, 0.3333, 0.2382], ["O", 0.6563, 0.17, 0.6341], ["Ba", 0.0443, 0.1043, 0.9397], ["O", 0.2303, 0.8582, 0.7096], ["O", 0.8327, 0.1461, 0.5906], ["O", 0.822, 0.1592, 0.6732], ["O", 0.879, 0.8585, 0.7216], ["O", 0.9758, 0.3517, 0.6319], ["Nb", 0.3689, 0.0189, 0.7282], ["Ba", 0.6907, 0.6895, 0.9306], ["O", 0.8952, 0.8784, 0.8949], ["O", 0.2853, 0.3252, 0.9176], ["Ba", 0.4804, 0.2389, 0.9343], ["O", 0.2893, 0.0616, 0.758], ["O", 0.3529, 0.8207, 0.8597], ["O", 0.6985, 0.3763, 0.8159], ["Nb", 0.0147, 0.8016, 0.8881], ["Ba", 0.0069, 0.8316, 0.6798], ["O", 0.267, 0.4792, 0.6392], ["Ba", 0.2043, 0.5911, 0.6834], ["Nb", 0.8285, 0.1491, 0.6358], ["O", 0.1529, 0.4916, 0.9197], ["O", 0.7012, 0.93, 0.6335], ["O", 0.5321, 0.2151, 0.8838], ["O", 0.8362, 0.768, 0.6377], ["Ba", 0.6594, 0.1642, 0.7854], ["Ba", 0.686, 0.9148, 0.6991], ["O", 0.0587, 0.6097, 0.7654], ["Ba", 0.6842, 0.3027, 0.6838], ["O", 0.3554, 0.0571, 0.6348], ["Ba", 0.3107, 0.3237, 0.74], ["Nb", 0.9926, 0.4231, 0.7526], ["O", 0.9211, 0.608, 0.8988], ["O", 0.495, 0.0186, 0.9652], ["O", 0.192, 0.9326, 0.9029], ["O", 0.2531, 0.4297, 0.7855], ["O", 0.0106, 0.9997, 0.5874], ["Nb", 0.5095, 0.1943, 0.6147], ["O", 0.8715, 0.18, 0.9656], ["Ba", 0.4275, 0.8596, 0.6305], ["O", 0.0355, 0.8199, 0.8507], ["O", 0.0592, 0.4072, 0.8361], ["Ba", 0.9638, 0.6017, 0.8148], ["O", 0.275, 0.1343, 0.9672], ["Ba", 0.9564, 0.5126, 0.9463], ["Nb", 0.3028, 0.4816, 0.938], ["O", 0.8297, 0.7328, 0.798], ["O", 0.5159, 0.5512, 0.7522], ["O", 0.4786, 0.4917, 0.9644], ["Nb", 0.4943, 0.8643, 0.8344], ["O", 0.358, 0.1786, 0.587], ["O", 0.2785, 0.3319, 0.8369], ["O", 0.8454, 0.7059, 0.5876], ["O", 0.6935, 0.3518, 0.9661], ["Ba", 0.3725, 0.6918, 0.76], ["O", 0.1416, 0.6498, 0.6348], ["O", 0.8349, 0.57, 0.6852], ["O", 0.463, 0.7276, 0.6784], ["O", 0.0081, 0.5102, 0.5866], ["O", 0.844, 0.6667, 0.9662], ["O", 0.0261, 0.1129, 0.8075], ["Ba", 0.5589, 0.5184, 0.805], ["O", 0.8113, 0.3595, 0.7379], ["O", 0.4959, 0.5013, 0.5886], ["O", 0.6684, 0.0408, 0.8379], ["O", 0.9624, 0.0666, 0.6348], ["Ba", 0.7591, 0.5944, 0.7344], ["O", 0.3162, 0.6404, 0.9667], ["Nb", 0.842, 0.893, 0.6119], ["Ba", 0.281, 0.5301, 0.872], ["O", 0.1711, 0.3428, 0.968], ["O", 0.5207, 0.9856, 0.7374], ["Ba", 0.3571, 0.8375, 0.9304], ["Ba", 0.22, 0.2202, 0.6245], ["Nb", 0.1513, 0.5072, 0.6139], ["O", 0.6844, 0.8457, 0.9655], ["O", 0.5416, 0.7175, 0.8363], ["Ba", 0.7565, 0.3024, 0.8619], ["O", 0.4974, 0.0208, 0.5884], ["O", 0.6764, 0.8271, 0.5874], ["O", 0.1557, 0.7979, 0.9656], ["O", 0.6648, 0.3326, 0.5874], ["Ba", 0.8444, 0.5308, 0.6233], ["Ba", 0.5407, 0.5951, 0.6361], ["Ba", 0.0055, 0.9343, 0.7673], ["O", 0.4367, 0.1934, 0.71], ["Ba", 0.3167, 0.1106, 0.8598], ["O", 0.3133, 0.6593, 0.5892], ["Ba", 0.8428, 0.9002, 0.8376], ["Nb", 0.1312, 0.3152, 0.8135], ["O", 0.5461, 0.352, 0.6369], ["O", 0.4407, 0.6341, 0.9161], ["O", 0.9474, 0.3015, 0.7822], ["O", 0.4378, 0.8764, 0.7995], ["O", 0.1614, 0.3558, 0.5879], ["O", 0.1413, 0.4384, 0.7296]]}, "structure_after_r2scan": {"lattice_angstrom": [[9.228, 5.328, 0.0], [-9.228, 5.328, 0.0], [0.0, 0.0, 49.418]], "sites_fractional": [["Si", 0.9959, 0.4977, 0.5539], ["Si", 0.1669, 0.8338, 0.5472], ["Si", 0.0023, 0.0019, 0.5544], ["Si", 0.1652, 0.3374, 0.5548], ["Si", 0.3331, 0.6647, 0.5557], ["Si", 0.3381, 0.1719, 0.5543], ["Si", 0.4985, 0.4989, 0.5562], ["Si", 0.6672, 0.8303, 0.5544], ["Si", 0.502, 0.0026, 0.556], ["Si", 0.6654, 0.3325, 0.5548], ["Si", 0.8312, 0.6705, 0.5555], ["Si", 0.8318, 0.1624, 0.5575], ["C", 0.1667, 0.6659, 0.5418], ["C", 0.3345, 0.0015, 0.5418], ["C", 0.1684, 0.1696, 0.5428], ["C", 0.3329, 0.501, 0.542], ["C", 0.4994, 0.8335, 0.5434], ["C", 0.5015, 0.3349, 0.5413], ["C", 0.6652, 0.6651, 0.5417], ["C", 0.8341, 0.9992, 0.5423], ["C", 0.6681, 0.1662, 0.5426], ["C", 0.832, 0.5026, 0.5427], ["C", 0.0001, 0.8342, 0.5414], ["C", 0.996, 0.3309, 0.5422], ["Si", 0.1669, 0.6658, 0.5029], ["Si", 0.3344, 0.001, 0.503], ["Si", 0.1671, 0.168, 0.504], ["Si", 0.3338, 0.5004, 0.5041], ["Si", 0.5003, 0.8331, 0.5044], ["Si", 0.5004, 0.3342, 0.5038], ["Si", 0.6659, 0.6654, 0.5039], ["Si", 0.8334, 0.0005, 0.5041], ["Si", 0.6676, 0.1663, 0.5043], ["Si", 0.832, 0.5, 0.5041], ["Si", 0.999, 0.8332, 0.5028], ["Si", 0.9981, 0.3318, 0.5041], ["C", 0.1667, 0.5, 0.491], ["C", 0.3333, 0.8333, 0.491], ["C", 0.1667, 1.0, 0.491], ["C", 0.3333, 0.3333, 0.491], ["C", 0.5, 0.6667, 0.491], ["C", 0.5, 0.1667, 0.491], ["C", 0.6667, 0.5, 0.491], ["C", 0.8333, 0.8333, 0.491], ["C", 0.6667, 1.0, 0.491], ["C", 0.8333, 0.3333, 0.491], ["C", 0.0, 0.6667, 0.491], ["C", 0.0, 0.1667, 0.491], ["Si", 0.1667, 0.5, 0.4526], ["Si", 0.3333, 0.8333, 0.4526], ["Si", 0.1667, 1.0, 0.4526], ["Si", 0.3333, 0.3333, 0.4526], ["Si", 0.5, 0.6667, 0.4526], ["Si", 0.5, 0.1667, 0.4526], ["Si", 0.6667, 0.5, 0.4526], ["Si", 0.8333, 0.8333, 0.4526], ["Si", 0.6667, 1.0, 0.4526], ["Si", 0.8333, 0.3333, 0.4526], ["Si", 0.0, 0.6667, 0.4526], ["Si", 0.0, 0.1667, 0.4526], ["C", 0.1667, 0.6667, 0.4399], ["C", 0.3333, 0.0, 0.4399], ["C", 0.1667, 0.1667, 0.4399], ["C", 0.3333, 0.5, 0.4399], ["C", 0.5, 0.8333, 0.4399], ["C", 0.5, 0.3333, 0.4399], ["C", 0.6667, 0.6667, 0.4399], ["C", 0.8333, 0.0, 0.4399], ["C", 0.6667, 0.1667, 0.4399], ["C", 0.8333, 0.5, 0.4399], ["C", 0.0, 0.8333, 0.4399], ["C", 0.0, 0.3333, 0.4399], ["Si", 0.1667, 0.6667, 0.4017], ["Si", 0.3333, 0.0, 0.4017], ["Si", 0.1667, 0.1667, 0.4017], ["Si", 0.3333, 0.5, 0.4017], ["Si", 0.5, 0.8333, 0.4017], ["Si", 0.5, 0.3333, 0.4017], ["Si", 0.6667, 0.6667, 0.4017], ["Si", 0.8333, 0.0, 0.4017], ["Si", 0.6667, 0.1667, 0.4017], ["Si", 0.8333, 0.5, 0.4017], ["Si", 0.0, 0.8333, 0.4017], ["Si", 0.0, 0.3333, 0.4017], ["C", 1.0, 0.5, 0.3891], ["C", 0.1667, 0.8333, 0.3891], ["C", 0.0, 0.0, 0.3891], ["C", 0.1667, 0.3333, 0.3891], ["C", 0.3333, 0.6667, 0.3891], ["C", 0.3333, 0.1667, 0.3891], ["C", 0.5, 0.5, 0.3891], ["C", 0.6667, 0.8333, 0.3891], ["C", 0.5, 1.0, 0.3891], ["C", 0.6667, 0.3333, 0.3891], ["C", 0.8333, 0.6667, 0.3891], ["C", 0.8333, 0.1667, 0.3891], ["Si", 1.0, 0.5, 0.3507], ["Si", 0.1667, 0.8333, 0.3507], ["Si", 0.0, 0.0, 0.3507], ["Si", 0.1667, 0.3333, 0.3507], ["Si", 0.3333, 0.6667, 0.3507], ["Si", 0.3333, 0.1667, 0.3507], ["Si", 0.5, 0.5, 0.3507], ["Si", 0.6667, 0.8333, 0.3507], ["Si", 0.5, 1.0, 0.3507], ["Si", 0.6667, 0.3333, 0.3507], ["Si", 0.8333, 0.6667, 0.3507], ["Si", 0.8333, 0.1667, 0.3507], ["C", 0.1667, 0.6667, 0.338], ["C", 0.3333, 0.0, 0.338], ["C", 0.1667, 0.1667, 0.338], ["C", 0.3333, 0.5, 0.338], ["C", 0.5, 0.8333, 0.338], ["C", 0.5, 0.3333, 0.338], ["C", 0.6667, 0.6667, 0.338], ["C", 0.8333, 0.0, 0.338], ["C", 0.6667, 0.1667, 0.338], ["C", 0.8333, 0.5, 0.338], ["C", 0.0, 0.8333, 0.338], ["C", 0.0, 0.3333, 0.338], ["H", 0.1667, 0.6667, 0.3163], ["H", 0.3333, 0.0, 0.3163], ["H", 0.1667, 0.1667, 0.3163], ["H", 0.3333, 0.5, 0.3163], ["H", 0.5, 0.8333, 0.3163], ["H", 0.5, 0.3333, 0.3163], ["H", 0.6667, 0.6667, 0.3163], ["H", 0.8333, 0.0, 0.3163], ["H", 0.6667, 0.1667, 0.3163], ["H", 0.8333, 0.5, 0.3163], ["H", 0.0, 0.8333, 0.3163], ["H", 0.0, 0.3333, 0.3163], ["Si", 0.001, 0.5003, 0.0102], ["Si", 0.1686, 0.8307, 0.9975], ["Si", 0.9979, 0.9982, 0.0085], ["Si", 0.1688, 0.338, 0.0005], ["Si", 0.3339, 0.662, 0.9992], ["Si", 0.3243, 0.158, 0.9982], ["Si", 0.4967, 0.4964, 0.9975], ["Si", 0.6675, 0.833, 0.9974], ["Si", 0.5002, 0.0038, 0.9974], ["Si", 0.6673, 0.3313, 0.998], ["Si", 0.8333, 0.6674, 0.9987], ["Si", 0.8356, 0.1684, 0.9973], ["C", 0.1694, 0.6671, 0.0132], ["C", 0.3311, 0.9971, 0.012], ["C", 0.1644, 0.1682, 0.0132], ["C", 0.3352, 0.4992, 0.0131], ["C", 0.4998, 0.8336, 0.0108], ["C", 0.497, 0.3291, 0.0106], ["C", 0.6651, 0.6642, 0.0113], ["C", 0.8315, 0.0002, 0.0126], ["C", 0.6692, 0.1668, 0.0115], ["C", 0.8326, 0.5003, 0.013], ["C", 0.0017, 0.8322, 0.0123], ["C", 0.0002, 0.3325, 0.0134], ["Si", 0.1691, 0.6683, 0.0517], ["Si", 0.3335, 0.9997, 0.05], ["Si", 0.1676, 0.1678, 0.0517], ["Si", 0.3347, 0.5004, 0.0507], ["Si", 0.5, 0.8331, 0.0495], ["Si", 0.4993, 0.3318, 0.0495], ["Si", 0.6653, 0.6657, 0.0497], ["Si", 0.8313, 0.9997, 0.0512], ["Si", 0.6665, 0.1662, 0.0498], ["Si", 0.8312, 0.4994, 0.0516], ["Si", 0.0005, 0.8328, 0.0513], ["Si", 0.9996, 0.3321, 0.0518], ["C", 0.1667, 0.5, 0.0636], ["C", 0.3333, 0.8333, 0.0636], ["C", 0.1667, 1.0, 0.0636], ["C", 0.3333, 0.3333, 0.0636], ["C", 0.5, 0.6667, 0.0636], ["C", 0.5, 0.1667, 0.0636], ["C", 0.6667, 0.5, 0.0636], ["C", 0.8333, 0.8333, 0.0636], ["C", 0.6667, 1.0, 0.0636], ["C", 0.8333, 0.3333, 0.0636], ["C", 0.0, 0.6667, 0.0636], ["C", 0.0, 0.1667, 0.0636], ["Si", 0.1667, 0.5, 0.1019], ["Si", 0.3333, 0.8333, 0.1019], ["Si", 0.1667, 1.0, 0.1019], ["Si", 0.3333, 0.3333, 0.1019], ["Si", 0.5, 0.6667, 0.1019], ["Si", 0.5, 0.1667, 0.1019], ["Si", 0.6667, 0.5, 0.1019], ["Si", 0.8333, 0.8333, 0.1019], ["Si", 0.6667, 1.0, 0.1019], ["Si", 0.8333, 0.3333, 0.1019], ["Si", 0.0, 0.6667, 0.1019], ["Si", 0.0, 0.1667, 0.1019], ["C", 0.1667, 0.6667, 0.1147], ["C", 0.3333, 0.0, 0.1147], ["C", 0.1667, 0.1667, 0.1147], ["C", 0.3333, 0.5, 0.1147], ["C", 0.5, 0.8333, 0.1147], ["C", 0.5, 0.3333, 0.1147], ["C", 0.6667, 0.6667, 0.1147], ["C", 0.8333, 0.0, 0.1147], ["C", 0.6667, 0.1667, 0.1147], ["C", 0.8333, 0.5, 0.1147], ["C", 0.0, 0.8333, 0.1147], ["C", 0.0, 0.3333, 0.1147], ["Si", 0.1667, 0.6667, 0.1529], ["Si", 0.3333, 0.0, 0.1529], ["Si", 0.1667, 0.1667, 0.1529], ["Si", 0.3333, 0.5, 0.1529], ["Si", 0.5, 0.8333, 0.1529], ["Si", 0.5, 0.3333, 0.1529], ["Si", 0.6667, 0.6667, 0.1529], ["Si", 0.8333, 0.0, 0.1529], ["Si", 0.6667, 0.1667, 0.1529], ["Si", 0.8333, 0.5, 0.1529], ["Si", 0.0, 0.8333, 0.1529], ["Si", 0.0, 0.3333, 0.1529], ["C", 1.0, 0.5, 0.1655], ["C", 0.1667, 0.8333, 0.1655], ["C", 0.0, 0.0, 0.1655], ["C", 0.1667, 0.3333, 0.1655], ["C", 0.3333, 0.6667, 0.1655], ["C", 0.3333, 0.1667, 0.1655], ["C", 0.5, 0.5, 0.1655], ["C", 0.6667, 0.8333, 0.1655], ["C", 0.5, 1.0, 0.1655], ["C", 0.6667, 0.3333, 0.1655], ["C", 0.8333, 0.6667, 0.1655], ["C", 0.8333, 0.1667, 0.1655], ["Si", 1.0, 0.5, 0.2038], ["Si", 0.1667, 0.8333, 0.2038], ["Si", 0.0, 0.0, 0.2038], ["Si", 0.1667, 0.3333, 0.2038], ["Si", 0.3333, 0.6667, 0.2038], ["Si", 0.3333, 0.1667, 0.2038], ["Si", 0.5, 0.5, 0.2038], ["Si", 0.6667, 0.8333, 0.2038], ["Si", 0.5, 1.0, 0.2038], ["Si", 0.6667, 0.3333, 0.2038], ["Si", 0.8333, 0.6667, 0.2038], ["Si", 0.8333, 0.1667, 0.2038], ["C", 0.1667, 0.6667, 0.2166], ["C", 0.3333, 0.0, 0.2166], ["C", 0.1667, 0.1667, 0.2166], ["C", 0.3333, 0.5, 0.2166], ["C", 0.5, 0.8333, 0.2166], ["C", 0.5, 0.3333, 0.2166], ["C", 0.6667, 0.6667, 0.2166], ["C", 0.8333, 0.0, 0.2166], ["C", 0.6667, 0.1667, 0.2166], ["C", 0.8333, 0.5, 0.2166], ["C", 0.0, 0.8333, 0.2166], ["C", 0.0, 0.3333, 0.2166], ["H", 0.1667, 0.6667, 0.2382], ["H", 0.3333, 0.0, 0.2382], ["H", 0.1667, 0.1667, 0.2382], ["H", 0.3333, 0.5, 0.2382], ["H", 0.5, 0.8333, 0.2382], ["H", 0.5, 0.3333, 0.2382], ["H", 0.6667, 0.6667, 0.2382], ["H", 0.8333, 0.0, 0.2382], ["H", 0.6667, 0.1667, 0.2382], ["H", 0.8333, 0.5, 0.2382], ["H", 0.0, 0.8333, 0.2382], ["H", 0.0, 0.3333, 0.2382], ["O", 0.6505, 0.1563, 0.6341], ["Ba", 0.0429, 0.1035, 0.9415], ["O", 0.2329, 0.8125, 0.7099], ["O", 0.8291, 0.1447, 0.5904], ["O", 0.8256, 0.1477, 0.6716], ["O", 0.9058, 0.8509, 0.7179], ["O", 0.9726, 0.3435, 0.6315], ["Nb", 0.3729, 0.9874, 0.7244], ["Ba", 0.6961, 0.6864, 0.9314], ["O", 0.9049, 0.8774, 0.8936], ["O", 0.2855, 0.3213, 0.9179], ["Ba", 0.4841, 0.2325, 0.9325], ["O", 0.3025, 0.0454, 0.7536], ["O", 0.341, 0.7985, 0.8433], ["O", 0.7256, 0.3627, 0.8105], ["Nb", 0.0042, 0.7777, 0.8885], ["Ba", 0.0348, 0.8194, 0.6768], ["O", 0.2616, 0.4686, 0.6384], ["Ba", 0.1675, 0.5471, 0.6823], ["Nb", 0.8255, 0.1399, 0.634], ["O", 0.158, 0.4927, 0.9189], ["O", 0.6938, 0.9141, 0.6342], ["O", 0.5337, 0.1797, 0.8807], ["O", 0.8278, 0.7538, 0.6394], ["Ba", 0.6798, 0.1393, 0.779], ["Ba", 0.7079, 0.8855, 0.6914], ["O", 0.1125, 0.549, 0.7667], ["Ba", 0.7023, 0.2888, 0.6854], ["O", 0.347, 0.0458, 0.6339], ["Ba", 0.3495, 0.3074, 0.7317], ["Nb", 0.0251, 0.366, 0.7518], ["O", 0.897, 0.5956, 0.9037], ["O", 0.4973, 0.0203, 0.9653], ["O", 0.1945, 0.897, 0.8992], ["O", 0.2683, 0.3632, 0.7799], ["O", 0.0044, 0.9915, 0.5875], ["Nb", 0.5046, 0.1853, 0.6146], ["O", 0.8702, 0.1831, 0.9657], ["Ba", 0.4232, 0.8515, 0.6303], ["O", 0.0087, 0.7637, 0.8511], ["O", 0.0876, 0.3829, 0.8311], ["Ba", 0.9964, 0.595, 0.8102], ["O", 0.2825, 0.1388, 0.9667], ["Ba", 0.9567, 0.5047, 0.9475], ["Nb", 0.3051, 0.48, 0.9377], ["O", 0.8725, 0.7353, 0.7903], ["O", 0.5577, 0.5248, 0.7482], ["O", 0.4796, 0.4931, 0.9643], ["Nb", 0.5036, 0.8325, 0.8243], ["O", 0.3554, 0.1739, 0.5869], ["O", 0.3284, 0.3371, 0.8354], ["O", 0.8423, 0.7008, 0.5881], ["O", 0.6889, 0.3509, 0.9658], ["Ba", 0.4054, 0.6705, 0.7438], ["O", 0.1427, 0.6443, 0.634], ["O", 0.8885, 0.554, 0.6843], ["O", 0.4488, 0.6832, 0.6878], ["O", 0.005, 0.5054, 0.5865], ["O", 0.8494, 0.667, 0.9667], ["O", 0.0778, 0.0857, 0.8154], ["Ba", 0.5738, 0.4949, 0.8004], ["O", 0.8486, 0.336, 0.7389], ["O", 0.4932, 0.4952, 0.5883], ["O", 0.6654, 0.0159, 0.8304], ["O", 0.955, 0.0514, 0.6342], ["Ba", 0.8205, 0.5995, 0.7364], ["O", 0.3163, 0.6387, 0.9666], ["Nb", 0.8361, 0.8758, 0.612], ["Ba", 0.3014, 0.5196, 0.8699], ["O", 0.17, 0.3431, 0.9678], ["O", 0.5384, 0.9768, 0.7326], ["Ba", 0.362, 0.8341, 0.9317], ["Ba", 0.2115, 0.2074, 0.6237], ["Nb", 0.1499, 0.5009, 0.6129], ["O", 0.6895, 0.8484, 0.9654], ["O", 0.5548, 0.6944, 0.834], ["Ba", 0.7549, 0.2707, 0.8566], ["O", 0.4929, 0.0129, 0.5885], ["O", 0.6741, 0.8234, 0.5875], ["O", 0.16, 0.8008, 0.9658], ["O", 0.6607, 0.3263, 0.5876], ["Ba", 0.8412, 0.5188, 0.6236], ["Ba", 0.5313, 0.5786, 0.6352], ["Ba", 0.0196, 0.9707, 0.7638], ["O", 0.4267, 0.145, 0.702], ["Ba", 0.3195, 0.0555, 0.8551], ["O", 0.3121, 0.655, 0.5889], ["Ba", 0.8523, 0.8738, 0.8347], ["Nb", 0.1708, 0.2881, 0.8128], ["O", 0.5433, 0.342, 0.6372], ["O", 0.4462, 0.6304, 0.9155], ["O", 0.9612, 0.2086, 0.7759], ["O", 0.4825, 0.8337, 0.7874], ["O", 0.1592, 0.3499, 0.5876], ["O", 0.1496, 0.3783, 0.724]]}, "definitions": "The barrier for holes is the channel's valence edge less the insulator's, and that for electrons is the insulator's conduction edge less the channel's. By our own rule, the glass's valence edge passes over one filled level for every 20 anions, which in oxides usually puts it 0.2 to 0.7 eV under the highest, and with nitrogen can put it further. Its conduction edge passes over up to as many empty levels that are spread over fewer than ten atoms.", "run_times": ["r²SCAN and HSE06 on the channel's crystal (8 atoms): 8 s on 16 vCPUs (Intel Xeon).", "melt, quench and vibrations of the glass with PET-MAD, 6 runs (98 atoms): 2,192 to 2,291 s each on 4 vCPUs (AMD EPYC).", "r²SCAN relaxation of the glass in the DFT code, 6 runs (98 atoms): 448 to 1,599 s each on 16 vCPUs (AMD EPYC, Intel Xeon).", "levels of the glass in the DFT code, once with HSE06 and twice with dielectric-dependent PBE0, 6 runs (98 atoms): 342 to 1,246 s each on 16 vCPUs (AMD EPYC, Intel Xeon).", "melt and quench of the insulator on the channel with PET-MAD, 10 runs (263 atoms): 698 to 8,855 s each on 16 vCPUs (AMD EPYC, Intel Xeon).", "r²SCAN relaxation of the stack in the DFT code, 10 runs (359 atoms): 239 to 1,002 s each on 16 vCPUs (AMD EPYC, Intel Xeon)."]}